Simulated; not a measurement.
{"material": "Ta on α-Ga₂O₃(0001)", "family": "contacts to zinc oxide and gallium oxide", "design": {"semiconductor": "alpha-Ga2O3", "face": "(0001)", "contact": "Ta"}, "name": "Ta on α-Ga₂O₃(0001)", "semiconductor": "alpha-Ga2O3", "semiconductor_face": "(0001)", "contact": "Ta", "contact_structure": "bcc", "contact_space_group": "Im-3m", "spin": "none, so any magnetic order is left out", "terminating_element": null, "segregated_element": null, "method": "Periodic cells of alternating semiconductor and contact, each with two interfaces and its own orientation of the contact, which takes the strain. The learned potential PET-MAD chose each cell's endings and arrangement. Our DFT code then relaxed all but the semiconductor's middle in r²SCAN (PAW, 480 eV). A barrier joins r²SCAN's Fermi level to the bulk's HSE06 band edges through the electrostatic potential in that middle, with spin–orbit coupling in the valence edge. It and the interface energy are means of the cell's two interfaces. The interface energy is against the bulk semiconductor and the strained contact, whose strain energy is the learned potential's, at the chemical potentials given, which are in the middle of any range that is left free, and against the pure element for any added atoms. That with no reservoir has each cell at the potentials that favour it least, of those that the two crystals allow. A relaxation has settled once its forces are under 0.12 eV/Å and the next step promises under 0.03 eV, or once they are under 0.35 eV/Å and two steps have gained under 0.03 eV.", "check_against_measurements": {"summary": "This method failed its comparison with measurements on such contacts. Against published electron barriers of 28 contacts on ZnO and β-Ga₂O₃, it was 0.57 eV off (root mean square), and 0.28 eV too low on average. The difference between two contacts was 0.75 eV off, which is worse than the 0.25 eV of predicting none, as it makes barriers vary with the metal far more than measured ones do. Compounds and interface energies are unchecked. That comparison came before the search was made to favour stoichiometric faces, and a rerun of most of its cases was still worse than predicting none. The calculated gaps of ZnO and β-Ga₂O₃ are only 2.50 and 4.19 eV, against a measured 3.35 (as quoted in Allen's thesis, University of Canterbury, 2008) and 4.88 (as quoted by Mock et al., Physical Review B 96, 245205, 2017), so hole barriers are probably too low. So these values are this method's, and aren't known to be a real contact's.", "properties": {}}, "notes": ["every interface is clean and at 0 K; the search lets the outer 3 to 4 Å of each crystal mix, which for a reactive metal can take up most or all of the contact, as that may be only 11 Å thick", "the search is short and can miss the lowest arrangement, and the barriers have no image lowering or band bending", "the k-mesh is shifted to leave out the zone's centre, so states at a band's very edge aren't sampled; a negative barrier means that the Fermi level lies in the band, and its size is rough", "VASP supplied the band edges' small steps from the k-mesh to the true extrema, and the spin–orbit shift", "in choosing the cells, any more or less O than a stoichiometric face has was priced at whichever end of the semiconductor's range of chemical potentials favours it least"], "caution": "Some of these results are doubtful; see the notes after them.", "electron_barrier_eV": 0.77, "hole_barrier_eV": 3.85, "hse06_band_gap_eV": 4.62, "interface_energy_J_per_m2": -1.63, "interface_energy_with_no_reservoir_J_per_m2": 0.37, "values_are": "means over the cells", "cells_without_a_result": 0, "barrier_standard_error_eV": 0.53, "barrier_standard_error_is": "from the difference between a cell's two interfaces", "chemical_potentials_against_the_elements_eV": {"Ga": -2.59, "O": -1.72, "Ta": 0.0}, "cells": [{"contact_face": "(211)", "contact_strains_percent": [6.7, 0.5], "area_angstrom2": 43.0, "formula": "Ga35O60Ta30", "electron_barrier_eV": 0.85, "hole_barrier_eV": 3.77, "interface_energy_J_per_m2": -2.13, "rough_electron_barriers_at_the_semiconductors_upper_and_lower_faces_from_the_field_in_its_middle_eV": [1.6, 0.11], "depth_of_the_deepest_atom_whose_bonding_differs_from_the_bulks_angstrom": 5.1, "k_mesh": [6, 4, 1], "largest_force_eV_per_angstrom": 0.076, "relaxation_settled": true, "thickest_mixed_layer_angstrom": 0.8, "contact_atoms": 30, "contact_atoms_over_3.6_angstrom_from_the_semiconductors": 13, "structure_from_the_learned_potential": {"lattice_angstrom": [[4.984, 0.0, 0.0], [0.0, 8.633, 0.0], [-0.997, -0.335, 35.28]], "species": ["Ta", "Ta", "Ta", "Ta", "Ta", "Ta", "O", "Ta", "Ta", "Ta", "O", "O", "O", "O", "O", "O", "Ga", "O", "Ga", "Ga", "Ga", "O", "O", "O", "O", "O", "O", "Ga", "Ga", "Ga", "Ga", "O", "O", "O", "O", "O", "O", "Ga", "Ga", "Ga", "Ga", "O", "O", "O", "O", "O", "O", "Ga", "Ga", "Ga", "Ga", "O", "O", "O", "O", "O", "O", "Ga", "Ga", "Ga", "Ga", "O", "O", "O", "O", "O", "O", "Ga", "Ga", "Ga", "Ga", "O", "O", "O", "O", "O", "O", "Ga", "Ga", "Ga", "Ga", "O", "O", "O", "O", "O", "O", "Ga", "Ga", "Ga", "Ga", "O", "O", "O", "O", "O", "O", "Ga", "Ga", "Ga", "O", "O", "O", "O", "Ta", "Ta", "Ta", "Ta", "Ta", "Ta", "Ta", "Ta", "Ta", "Ta", "Ta", "Ta", "Ta", "Ta", "Ta", "Ta", "Ta", "Ta", "Ta", "Ta", "Ta"], "cartesian_positions_angstrom": [[1.824, 5.999, -16.271], [1.746, 3.125, -16.281], [1.738, 0.27, -16.072], [4.129, 1.179, -14.883], [4.309, 6.814, -14.773], [4.231, 3.96, -14.756], [0.895, 0.599, -13.987], [1.802, 5.332, -13.664], [1.676, 2.476, -13.511], [2.309, 8.148, -13.089], [0.71, 6.91, -13.115], [0.451, 4.002, -13.073], [3.015, 3.878, -13.053], [3.288, 6.462, -12.953], [3.255, 1.258, -12.96], [1.189, 2.159, -11.329], [4.709, 5.699, -11.071], [2.554, 8.136, -11.104], [2.456, 1.26, -10.29], [0.205, 2.822, -9.796], [2.51, 7.182, -9.466], [4.13, 1.338, -9.383], [1.626, 5.646, -9.097], [4.271, 4.293, -9.151], [4.291, 7.087, -9.011], [1.851, 2.682, -8.905], [1.727, 0.148, -8.844], [4.929, 8.639, -8.117], [2.606, 4.278, -8.159], [0.084, 5.73, -7.731], [2.394, 1.449, -7.388], [3.315, 5.614, -6.835], [0.787, 7.297, -6.8], [1.006, 4.302, -6.802], [3.455, 0.008, -6.777], [0.657, 1.326, -6.738], [3.284, 2.981, -6.752], [0.001, 2.926, -5.868], [2.499, 7.15, -5.914], [4.985, -0.001, -5.272], [2.491, 4.323, -5.323], [1.748, 8.511, -4.533], [4.219, 1.569, -4.498], [1.521, 2.874, -4.53], [4.226, 4.202, -4.519], [1.738, 5.882, -4.528], [4.004, 7.182, -4.534], [2.492, 1.439, -3.657], [0.0, 5.755, -3.657], [0.0, 2.878, -3.064], [2.492, 7.194, -3.064], [0.757, 4.445, -2.24], [3.249, 2.75, -2.24], [0.979, 1.439, -2.24], [3.249, 0.128, -2.24], [0.757, 7.066, -2.24], [3.471, 5.755, -2.24], [2.492, 4.316, -1.417], [0.0, 0.0, -1.417], [2.492, 1.439, -0.823], [0.0, 5.755, -0.823], [4.228, 1.311, 0.0], [1.736, 3.006, 0.0], [4.005, 4.316, 0.0], [1.736, 5.627, 0.0], [4.228, 7.322, 0.0], [1.513, 8.633, 0.0], [0.0, 2.878, 0.823], [2.492, 7.194, 0.823], [2.492, 4.316, 1.417], [4.984, 8.633, 1.417], [3.249, 5.884, 2.24], [0.757, 4.188, 2.24], [3.471, 2.878, 2.24], [0.757, 1.567, 2.24], [3.249, 8.505, 2.24], [0.979, 7.194, 2.24], [0.0, 5.755, 3.064], [2.492, 1.439, 3.064], [0.0, 2.878, 3.657], [2.492, 7.194, 3.657], [1.721, 2.735, 4.55], [4.228, 4.431, 4.478], [1.536, 5.781, 4.525], [4.242, 7.071, 4.458], [1.72, 0.124, 4.54], [4.018, 1.422, 4.463], [2.534, 4.305, 5.492], [4.947, 8.618, 5.226], [0.047, 5.786, 5.852], [2.494, 1.425, 5.898], [3.38, 5.605, 6.685], [3.293, 2.897, 6.718], [3.492, 8.598, 6.675], [1.01, 4.46, 6.762], [0.792, 7.371, 6.861], [0.82, 1.402, 6.954], [5.016, 3.069, 7.306], [2.534, 6.991, 7.518], [4.962, 0.063, 8.042], [4.56, 3.265, 9.194], [1.999, 3.199, 9.363], [1.98, 0.355, 9.431], [4.663, 6.051, 9.508], [3.312, 1.765, 9.869], [3.213, 4.719, 9.891], [3.362, 7.552, 10.017], [0.771, 3.172, 10.99], [0.837, 0.299, 11.139], [0.777, 6.019, 11.169], [3.288, 4.056, 12.522], [3.279, 1.189, 12.531], [3.291, 6.919, 12.621], [0.789, 4.954, 13.849], [0.794, 7.857, 13.869], [0.789, 2.093, 13.822], [3.286, 5.882, 15.168], [3.28, 0.122, 15.18], [3.277, 3.003, 15.126], [0.8, 6.78, 16.474], [0.774, 0.994, 16.473], [0.788, 3.881, 16.446], [3.295, 7.661, 17.85], [3.249, 1.898, 17.748], [3.287, 4.77, 17.768]]}, "structure_relaxed_in_r2scan": {"lattice_angstrom": [[4.984, 0.0, 0.0], [0.0, 8.633, 0.0], [-0.883, -0.072, 35.276]], "species": ["Ta", "Ta", "Ta", "Ta", "Ta", "Ta", "O", "Ta", "Ta", "Ta", "O", "O", "O", "O", "O", "O", "Ga", "O", "Ga", "Ga", "Ga", "O", "O", "O", "O", "O", "O", "Ga", "Ga", "Ga", "Ga", "O", "O", "O", "O", "O", "O", "Ga", "Ga", "Ga", "Ga", "O", "O", "O", "O", "O", "O", "Ga", "Ga", "Ga", "Ga", "O", "O", "O", "O", "O", "O", "Ga", "Ga", "Ga", "Ga", "O", "O", "O", "O", "O", "O", "Ga", "Ga", "Ga", "Ga", "O", "O", "O", "O", "O", "O", "Ga", "Ga", "Ga", "Ga", "O", "O", "O", "O", "O", "O", "Ga", "Ga", "Ga", "Ga", "O", "O", "O", "O", "O", "O", "Ga", "Ga", "Ga", "O", "O", "O", "O", "Ta", "Ta", "Ta", "Ta", "Ta", "Ta", "Ta", "Ta", "Ta", "Ta", "Ta", "Ta", "Ta", "Ta", "Ta", "Ta", "Ta", "Ta", "Ta", "Ta", "Ta"], "cartesian_positions_angstrom": [[1.756, 5.967, -16.299], [1.66, 3.058, -16.276], [1.668, 0.209, -16.081], [4.065, 1.198, -14.884], [4.25, 6.825, -14.834], [4.195, 3.944, -14.844], [0.801, 0.536, -13.919], [1.745, 5.304, -13.726], [1.52, 2.445, -13.488], [2.273, 8.123, -13.128], [0.669, 6.801, -12.959], [0.33, 4.068, -13.047], [2.911, 3.822, -13.127], [3.249, 6.402, -12.967], [3.146, 1.26, -12.958], [1.158, 2.201, -11.291], [4.531, 5.574, -11.492], [2.561, 8.149, -11.124], [2.441, 1.25, -10.301], [0.198, 2.884, -9.753], [2.54, 7.152, -9.528], [4.112, 1.378, -9.347], [1.654, 5.656, -9.027], [4.301, 4.274, -8.939], [4.278, 7.114, -8.948], [1.85, 2.694, -8.871], [1.74, 0.136, -8.844], [4.94, 8.646, -8.124], [2.606, 4.285, -8.105], [0.08, 5.73, -7.774], [2.403, 1.447, -7.407], [3.324, 5.61, -6.751], [0.776, 7.305, -6.752], [1.016, 4.325, -6.732], [3.461, 0.027, -6.74], [0.669, 1.33, -6.725], [3.264, 2.962, -6.683], [0.004, 2.931, -5.872], [2.5, 7.153, -5.925], [4.987, -0.008, -5.289], [2.49, 4.332, -5.31], [1.742, 8.514, -4.506], [4.231, 1.561, -4.47], [1.515, 2.88, -4.494], [4.224, 4.193, -4.481], [1.742, 5.89, -4.486], [4.002, 7.19, -4.502], [2.492, 1.439, -3.657], [0.0, 5.755, -3.657], [0.0, 2.878, -3.064], [2.492, 7.194, -3.064], [0.757, 4.445, -2.24], [3.249, 2.75, -2.24], [0.979, 1.439, -2.24], [3.249, 0.128, -2.24], [0.757, 7.066, -2.24], [3.471, 5.755, -2.24], [2.492, 4.316, -1.417], [0.0, 0.0, -1.417], [2.492, 1.439, -0.823], [0.0, 5.755, -0.823], [4.228, 1.311, 0.0], [1.736, 3.006, 0.0], [4.005, 4.316, 0.0], [1.736, 5.627, 0.0], [4.228, 7.322, 0.0], [1.513, 8.633, 0.0], [0.0, 2.878, 0.823], [2.492, 7.194, 0.823], [2.492, 4.316, 1.417], [4.984, 8.633, 1.417], [3.249, 5.884, 2.24], [0.757, 4.188, 2.24], [3.471, 2.878, 2.24], [0.757, 1.567, 2.24], [3.249, 8.505, 2.24], [0.979, 7.194, 2.24], [0.0, 5.755, 3.064], [2.492, 1.439, 3.064], [0.0, 2.878, 3.657], [2.492, 7.194, 3.657], [1.722, 2.735, 4.528], [4.222, 4.43, 4.455], [1.528, 5.773, 4.5], [4.246, 7.075, 4.431], [1.71, 0.126, 4.508], [4.016, 1.419, 4.432], [2.531, 4.299, 5.493], [4.943, 8.623, 5.241], [0.043, 5.783, 5.849], [2.48, 1.416, 5.893], [3.363, 5.609, 6.648], [3.288, 2.892, 6.692], [3.483, 8.601, 6.628], [0.992, 4.427, 6.73], [0.788, 7.354, 6.831], [0.79, 1.371, 6.913], [5.005, 3.04, 7.315], [2.538, 6.973, 7.558], [4.908, 0.003, 8.039], [4.569, 3.225, 9.199], [2.035, 3.12, 9.437], [1.996, 0.348, 9.476], [4.662, 5.972, 9.514], [3.358, 1.702, 9.91], [3.201, 4.691, 9.94], [3.366, 7.503, 10.056], [0.764, 3.119, 11.051], [0.895, 0.236, 11.242], [0.773, 6.003, 11.203], [3.293, 4.057, 12.571], [3.35, 1.188, 12.596], [3.32, 6.923, 12.662], [0.81, 4.981, 13.863], [0.848, 7.873, 13.928], [0.823, 2.116, 13.858], [3.316, 5.908, 15.213], [3.335, 0.161, 15.231], [3.3, 3.034, 15.137], [0.84, 6.934, 16.476], [0.818, 1.124, 16.482], [0.807, 4.019, 16.378], [3.318, 7.851, 17.844], [3.284, 2.077, 17.741], [3.334, 4.967, 17.738]]}}, {"contact_face": "(211)", "contact_strains_percent": [6.7, 0.5], "area_angstrom2": 43.0, "formula": "Ga36O59Ta32", "electron_barrier_eV": 0.69, "hole_barrier_eV": 3.94, "interface_energy_J_per_m2": -1.14, "rough_electron_barriers_at_the_semiconductors_upper_and_lower_faces_from_the_field_in_its_middle_eV": [1.45, -0.08], "k_mesh": [6, 4, 1], "largest_force_eV_per_angstrom": 0.097, "relaxation_settled": true, "thickest_mixed_layer_angstrom": 2.0, "contact_atoms": 32, "contact_atoms_over_3.6_angstrom_from_the_semiconductors": 15, "structure_from_the_learned_potential": {"lattice_angstrom": [[4.984, 0.0, 0.0], [0.0, 8.633, 0.0], [1.614, 3.279, 36.74]], "species": ["Ta", "Ta", "Ta", "Ta", "Ta", "Ta", "Ta", "Ta", "Ta", "O", "O", "O", "O", "Ga", "Ga", "O", "Ta", "O", "Ga", "Ga", "O", "O", "O", "O", "O", "Ga", "Ga", "Ga", "Ga", "O", "O", "O", "O", "O", "O", "Ga", "Ga", "Ga", "Ga", "O", "O", "O", "O", "O", "O", "Ga", "Ga", "Ga", "Ga", "O", "O", "O", "O", "O", "O", "Ga", "Ga", "Ga", "Ga", "O", "O", "O", "O", "O", "O", "Ga", "Ga", "Ga", "Ga", "O", "O", "O", "O", "O", "O", "Ga", "Ga", "Ga", "Ga", "O", "O", "O", "O", "O", "O", "Ga", "Ga", "Ga", "Ga", "O", "O", "O", "O", "O", "O", "Ga", "Ga", "Ga", "Ga", "Ta", "O", "O", "O", "O", "O", "O", "Ta", "Ta", "Ta", "Ta", "Ta", "Ta", "Ta", "Ta", "Ta", "Ta", "Ta", "Ta", "Ta", "Ta", "Ta", "Ta", "Ta", "Ta", "Ta", "Ta", "Ta"], "cartesian_positions_angstrom": [[1.638, 3.684, -16.022], [1.605, 6.568, -15.958], [1.661, 0.806, -15.935], [4.088, 5.696, -14.608], [4.154, 2.817, -14.552], [4.148, 8.553, -14.46], [1.801, 1.46, -13.321], [1.632, 4.336, -13.302], [1.504, 7.184, -13.261], [0.377, 2.766, -12.951], [2.952, 5.859, -12.839], [2.965, 8.537, -12.666], [0.358, 0.178, -12.532], [4.642, 5.571, -11.836], [3.371, 2.971, -11.538], [1.801, 4.129, -11.237], [4.04, 0.32, -10.897], [3.241, 7.375, -10.426], [1.449, 6.764, -10.385], [0.346, 3.554, -10.04], [0.672, 8.451, -9.754], [3.659, 1.104, -9.114], [4.247, 4.642, -8.913], [1.681, 2.908, -8.91], [1.519, 5.842, -8.811], [2.569, 4.421, -8.153], [4.892, 0.089, -8.017], [2.464, 1.623, -7.682], [0.073, 5.663, -7.519], [0.762, 1.331, -6.859], [0.67, 7.37, -6.812], [3.358, 0.035, -6.834], [3.316, 3.032, -6.775], [3.293, 5.688, -6.716], [1.032, 4.318, -6.64], [0.015, 2.883, -5.893], [2.471, 7.22, -5.934], [4.971, -0.02, -5.241], [2.498, 4.332, -5.288], [1.739, 8.518, -4.539], [4.225, 1.56, -4.537], [1.52, 2.856, -4.508], [4.224, 4.185, -4.486], [1.723, 5.921, -4.516], [3.994, 7.195, -4.501], [2.492, 1.439, -3.657], [0.0, 5.755, -3.657], [0.0, 2.878, -3.064], [2.492, 7.194, -3.064], [0.757, 4.445, -2.24], [3.249, 2.75, -2.24], [0.979, 1.439, -2.24], [3.249, 0.128, -2.24], [0.757, 7.066, -2.24], [3.471, 5.755, -2.24], [2.492, 4.316, -1.417], [0.0, 0.0, -1.417], [2.492, 1.439, -0.823], [0.0, 5.755, -0.823], [4.228, 1.311, 0.0], [1.736, 3.006, 0.0], [4.005, 4.316, 0.0], [1.736, 5.627, 0.0], [4.228, 7.322, 0.0], [1.513, 8.633, 0.0], [0.0, 2.878, 0.823], [2.492, 7.194, 0.823], [2.492, 4.316, 1.417], [4.984, 8.633, 1.417], [3.249, 5.884, 2.24], [0.757, 4.188, 2.24], [3.471, 2.878, 2.24], [0.757, 1.567, 2.24], [3.249, 8.505, 2.24], [0.979, 7.194, 2.24], [0.0, 5.755, 3.064], [2.492, 1.439, 3.064], [0.0, 2.878, 3.657], [2.492, 7.194, 3.657], [1.73, 2.73, 4.518], [4.218, 4.439, 4.499], [1.526, 5.763, 4.513], [4.238, 7.049, 4.489], [1.728, 0.12, 4.516], [4.014, 1.438, 4.477], [2.496, 4.313, 5.361], [4.967, 8.625, 5.242], [0.014, 5.742, 5.898], [2.492, 1.428, 5.892], [3.51, 8.607, 6.636], [0.986, 4.327, 6.716], [3.27, 2.939, 6.742], [3.302, 5.626, 6.782], [0.798, 7.277, 6.829], [0.813, 1.271, 6.867], [2.562, 7.171, 7.608], [0.043, 2.928, 7.641], [4.967, 8.588, 8.054], [2.563, 4.147, 8.304], [3.377, 8.041, 10.156], [2.022, 0.752, 10.917], [4.428, 6.481, 10.918], [2.055, 6.651, 10.983], [4.408, 0.931, 11.066], [2.081, 3.698, 11.127], [4.504, 3.696, 11.136], [0.796, 5.151, 11.559], [0.81, 2.271, 11.61], [0.681, 8.008, 11.671], [3.286, 3.749, 12.793], [3.237, 6.624, 12.831], [3.228, 0.88, 12.857], [0.762, 5.747, 14.211], [0.774, 2.866, 14.292], [0.73, 0.001, 14.278], [3.234, 7.708, 15.544], [3.256, 4.838, 15.544], [3.25, 1.958, 15.557], [0.753, 6.791, 16.849], [0.763, 3.919, 16.876], [0.75, 1.039, 16.878], [3.254, 5.911, 18.162], [3.251, 3.04, 18.187], [3.24, 0.162, 18.175], [0.773, 4.995, 19.48], [0.747, 2.136, 19.519], [0.753, 7.881, 19.463]]}, "structure_relaxed_in_r2scan": {"lattice_angstrom": [[4.984, 0.0, 0.0], [0.0, 8.633, 0.0], [1.553, 2.976, 36.728]], "species": ["Ta", "Ta", "Ta", "Ta", "Ta", "Ta", "Ta", "Ta", "Ta", "O", "O", "O", "O", "Ga", "Ga", "O", "Ta", "O", "Ga", "Ga", "O", "O", "O", "O", "O", "Ga", "Ga", "Ga", "Ga", "O", "O", "O", "O", "O", "O", "Ga", "Ga", "Ga", "Ga", "O", "O", "O", "O", "O", "O", "Ga", "Ga", "Ga", "Ga", "O", "O", "O", "O", "O", "O", "Ga", "Ga", "Ga", "Ga", "O", "O", "O", "O", "O", "O", "Ga", "Ga", "Ga", "Ga", "O", "O", "O", "O", "O", "O", "Ga", "Ga", "Ga", "Ga", "O", "O", "O", "O", "O", "O", "Ga", "Ga", "Ga", "Ga", "O", "O", "O", "O", "O", "O", "Ga", "Ga", "Ga", "Ga", "Ta", "O", "O", "O", "O", "O", "O", "Ta", "Ta", "Ta", "Ta", "Ta", "Ta", "Ta", "Ta", "Ta", "Ta", "Ta", "Ta", "Ta", "Ta", "Ta", "Ta", "Ta", "Ta", "Ta", "Ta", "Ta"], "cartesian_positions_angstrom": [[1.675, 3.748, -16.008], [1.603, 6.638, -15.929], [1.704, 0.853, -15.931], [4.099, 5.74, -14.611], [4.187, 2.875, -14.554], [4.157, 8.579, -14.458], [1.859, 1.503, -13.317], [1.683, 4.366, -13.33], [1.503, 7.226, -13.26], [0.432, 2.776, -12.928], [2.935, 5.922, -12.796], [2.978, 8.549, -12.63], [0.412, 0.246, -12.445], [4.629, 5.617, -11.855], [3.428, 2.981, -11.545], [1.879, 4.145, -11.21], [4.076, 0.3, -10.903], [3.277, 7.349, -10.404], [1.47, 6.775, -10.36], [0.38, 3.593, -10.095], [0.696, 8.454, -9.692], [3.632, 1.084, -9.088], [4.268, 4.644, -8.884], [1.661, 2.932, -8.868], [1.534, 5.863, -8.764], [2.584, 4.43, -8.183], [4.877, 0.106, -8.013], [2.455, 1.64, -7.704], [0.085, 5.658, -7.507], [0.766, 1.326, -6.83], [0.666, 7.372, -6.771], [3.375, 0.038, -6.776], [3.304, 3.026, -6.74], [3.295, 5.684, -6.682], [1.02, 4.324, -6.594], [0.014, 2.88, -5.896], [2.463, 7.219, -5.935], [4.964, -0.022, -5.256], [2.502, 4.332, -5.3], [1.728, 8.515, -4.512], [4.233, 1.557, -4.508], [1.519, 2.859, -4.486], [4.217, 4.181, -4.458], [1.727, 5.917, -4.488], [3.994, 7.202, -4.47], [2.492, 1.439, -3.657], [0.0, 5.755, -3.657], [0.0, 2.878, -3.064], [2.492, 7.194, -3.064], [0.757, 4.445, -2.24], [3.249, 2.75, -2.24], [0.979, 1.439, -2.24], [3.249, 0.128, -2.24], [0.757, 7.066, -2.24], [3.471, 5.755, -2.24], [2.492, 4.316, -1.417], [0.0, 0.0, -1.417], [2.492, 1.439, -0.823], [0.0, 5.755, -0.823], [4.228, 1.311, 0.0], [1.736, 3.006, 0.0], [4.005, 4.316, 0.0], [1.736, 5.627, 0.0], [4.228, 7.322, 0.0], [1.513, 8.633, 0.0], [0.0, 2.878, 0.823], [2.492, 7.194, 0.823], [2.492, 4.316, 1.417], [4.984, 8.633, 1.417], [3.249, 5.884, 2.24], [0.757, 4.188, 2.24], [3.471, 2.878, 2.24], [0.757, 1.567, 2.24], [3.249, 8.505, 2.24], [0.979, 7.194, 2.24], [0.0, 5.755, 3.064], [2.492, 1.439, 3.064], [0.0, 2.878, 3.657], [2.492, 7.194, 3.657], [1.733, 2.741, 4.473], [4.215, 4.45, 4.465], [1.519, 5.765, 4.478], [4.24, 7.067, 4.472], [1.726, 0.123, 4.472], [4.009, 1.437, 4.451], [2.489, 4.32, 5.344], [4.976, 8.64, 5.273], [0.004, 5.755, 5.903], [2.489, 1.443, 5.882], [3.475, 8.634, 6.648], [0.974, 4.332, 6.681], [3.249, 2.975, 6.699], [3.282, 5.643, 6.75], [0.773, 7.29, 6.808], [0.784, 1.278, 6.762], [2.537, 7.182, 7.643], [0.022, 2.922, 7.671], [4.944, 8.636, 8.049], [2.523, 4.209, 8.219], [3.419, 7.993, 10.237], [1.998, 0.686, 10.923], [4.69, 6.444, 10.474], [2.201, 6.6, 11.085], [4.405, 0.892, 11.116], [2.069, 3.674, 11.177], [4.524, 3.629, 11.163], [0.763, 5.15, 11.494], [0.831, 2.195, 11.677], [0.674, 7.914, 11.732], [3.292, 3.747, 12.816], [3.136, 6.613, 13.029], [3.239, 0.878, 12.968], [0.681, 5.684, 14.228], [0.772, 2.784, 14.366], [0.707, -0.039, 14.35], [3.182, 7.632, 15.621], [3.219, 4.767, 15.581], [3.233, 1.885, 15.618], [0.722, 6.691, 16.914], [0.75, 3.849, 16.94], [0.726, 0.959, 16.942], [3.243, 5.728, 18.166], [3.244, 2.872, 18.189], [3.214, -0.005, 18.181], [0.757, 4.792, 19.504], [0.716, 1.928, 19.53], [0.71, 7.676, 19.449]]}}], "notes_on_the_results": {"notes": ["in cells 1 and 2 one or more of the contact's atoms have at least four O neighbours, as in their oxide, which the mixed layer's thickness can miss; the barrier is that of this reacted interface", "in cells 1 and 2 the two interfaces together hold much more O than the semiconductor's formula gives, as the search could add and remove atoms; a real contact with less O to draw on could have another barrier", "at electron barriers under 0.27 eV the Fermi level is inside r²SCAN's own conduction band, whose electrons may hold the barrier up", "in 1 of its 2 cells the two crystals have mixed, so the interface isn't abrupt: the barrier there is that of the mixed layer found, and not of the contact's own crystal and face, and the interface energy includes the heat of that reaction, as far as this thin cell and short search let it go", "the search could add or remove atoms at the chemical potentials given, as if from a reservoir, and the interface energy includes what that gained; had the two crystals been their only source, with pure elements left over, the same cells would give 0.37 J/m², or less if those elements reacted in turn"]}, "run_times": ["structure search with the learned potential PET-MAD, 2 runs (125 to 127 atoms): 513 to 515 s each on 16 vCPUs (AMD EPYC).", "r²SCAN relaxation in our DFT code, 2 runs (125 to 127 atoms): 341 to 418 s each on 16 vCPUs (AMD EPYC).", "r²SCAN single point in our DFT code (125 atoms): 334 s on 16 vCPUs (AMD EPYC).", "r²SCAN single point in our DFT code (127 atoms): 217 s on 16 vCPUs (Intel Xeon)."]}